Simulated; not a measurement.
{"formula": "FeCr4F12", "space_group": "Immm", "property": "magnetic moments under pressure", "method": {"name": "r²SCAN+U (U = 2.5 eV on Fe and 1 eV on Cr), from cells of slightly less and more volume with the shape and atoms relaxed, at 0 K", "program": "dft", "known_error": "In our tests of r²SCAN on three strongly magnetic metals, the net moment's fall with pressure was within 12% of the measured one in two of them, but three times too small in YFe₂, and in 29 crystals whose d ln m/d ln V was 1 or more, another meta-GGA found no magnetic order in half, and typically differed by a factor of two in the rest."}, "notes": ["The remaining notes are on the crystal's structure and ground state.", "r²SCAN+U can choose the wrong magnetic order, or give one to a crystal that really has none."], "caution": "Some of these results are doubtful; see the notes after them.", "structure": {"cell": {"a": 7.339, "b": 7.767, "c": 7.851}, "sites": [["Fe", "2a", 0, 0, 0], ["Cr", "8k", 0.25, 0.25, 0.25], ["F", "8l", 0, 0.3047, 0.3002], ["F", "8m", 0.1803, 0, 0.238], ["F", "8n", 0.1816, 0.2247, 0]], "relaxed_in": "r²SCAN+U (U = 2.5 eV on Fe and 1 eV on Cr)", "starting_structure": "a calculated one from the Alexandria database"}, "values": {"log_moment_slope_with_log_volume": null, "hydrostatic_bulk_modulus_GPa": null}, "ground_state": {"method": "r²SCAN+U", "program": "dft", "energy_above_hull_meV_per_atom": 96, "magnetic_order": "antiferromagnetic", "kind_of_order_is_decided_in_this_method": false}, "notes_on_the_results": {"notes": ["Under pressure the cell has a strain that costs next to nothing, so no slope is given.", "Its elastic constants didn't settle whether the structure is mechanically stable, and these results are for it with its symmetry kept.", "The remaining notes are on the crystal's structure and ground state.", "The lowest calculated mixture of competing phases rests on the fitted energy of Fe, with which that metal's compounds are usually off by 0.1 eV for each of its atoms, and seldom by over 0.3. Alloys and other metal-rich compounds of Fe are left out in r²SCAN+U, and one of them might lower the mixture.", "The magnetic order is undecided, since the lowest states are too close to rank with confidence.", "The ground state's Fermi level lies about 0.6 eV above a gap of about 1.6 eV, with 4 electrons between them for every 34 atoms.", "The crystal comes out as a metal with its U, which suits insulators: a U favours moments, and an order of charges or orbitals that would open a gap can be missed."]}, "run_times": {"this_property": ["r²SCAN+U relaxation in a fixed cell, 4 runs (34 atoms, 200 k-points, spin-polarised): from 2.5 min (2 steps) to 5.8 min (6 steps) on 16 vCPUs (AMD EPYC), summing to 19 min."]}}